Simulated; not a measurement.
{"formula": "Mn2Co2NiIrAl2", "space_group": "P-4m2", "property": "magnetic moments under pressure", "method": {"name": "r²SCAN, from cells of slightly less and more volume with the shape and atoms relaxed, at 0 K", "program": "dft", "known_error": "In our tests of r²SCAN on three strongly magnetic metals, the net moment's fall with pressure was within 12% of the measured one in two of them, but three times too small in YFe₂, and in 29 crystals whose d ln m/d ln V was 1 or more, another meta-GGA found no magnetic order in half, and typically differed by a factor of two in the rest."}, "notes": ["The values leave out spin–orbit coupling.", "The remaining notes are on the crystal's structure and ground state.", "r²SCAN puts the magnetic metals Cr, Fe and Co too low in energy beside many of their compounds, so one that has been made can seem unstable, most of all where that element is among its competing phases.", "r²SCAN can give a metal moments that are too large, or that the real one lacks, and can choose the wrong order."], "values": {"log_moment_slope_with_log_volume": 0.51, "hydrostatic_bulk_modulus_GPa": 191}, "structure": {"cell": {"a": 4.111, "c": 5.798}, "sites": [["Mn", "2g", 0, 0.5, 0.2415], ["Co", "1a", 0, 0, 0], ["Co", "1c", 0.5, 0.5, 0.5], ["Ni", "1b", 0.5, 0.5, 0], ["Ir", "1d", 0, 0, 0.5], ["Al", "2g", 0, 0.5, 0.7551]], "relaxed_in": "r²SCAN", "starting_structure": "a calculated one from the Open Quantum Materials Database"}, "ground_state": {"method": "r²SCAN", "program": "dft", "energy_above_hull_meV_per_atom": 17, "magnetic_order": "ferromagnetic"}, "notes_on_the_results": {"notes": ["With 2% less and more volume (steps of 0.02 in ln V), and the shape and atoms relaxed, in the same magnetic order, the pressure changes by +4.02 and −3.61 GPa, which is a bulk modulus of 191 GPa. Each 1% of volume changes a by 0.33% and c by 0.33%.", "The integral of the spin density's size, which is 1.37 μB per atom, changes by −0.98% when squeezed and by +1.08% when stretched, so d ln m/d ln V is 0.51. The net moment changes by −0.037 and +0.054 μB per formula unit."]}, "run_times": {"this_property": ["r²SCAN relaxation in a fixed cell, 5 runs (8 atoms, 864 k-points, spin-polarised): from 17 s (1 step) to 31 s (4 steps) on 16 vCPUs (AMD EPYC), summing to 1.8 min."]}}